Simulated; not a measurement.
{"formula": "Ca2MnN2", "space_group": "C2/m", "property": "electric field gradients and quadrupole couplings", "method": {"name": "r²SCAN", "program": "dft", "known_error": "In our tests on 74 crystals, none a known magnet or with a U, 83 quadrupole couplings lay typically 10% from the measured ones, but small ones can be far off, and in four salts with nearly degenerate d orbitals Fe's Mössbauer splittings were mostly 1.6 to 3 times too large."}, "notes": ["The gradients are for atoms at rest. Vzz is the tensor's principal value of largest size. A coupling is the size of eQVzz/h, for the isotope's tabulated quadrupole moment Q (Stone, IAEA, INDC(NDS)-0833, 2021). A site's number counts its element's sites in the structure's order.", "The gradients are those of the magnetic state, whose order, uneven filling of the orbitals or slight distortion can give a site a gradient or an asymmetry that the structure's symmetry forbids. Where it makes a site's atoms differ, the largest is given. An NQR line leaves out the hyperfine field of that order, which would split it.", "The remaining notes are on the crystal's structure and ground state.", "r²SCAN can choose the wrong magnetic order, or give one to a crystal that really has none."], "caution": "Some of these results are doubtful; see the notes after them.", "values": {"sites": {"Ca1": {"Vzz_1e21_V_per_m2": -3.11, "asymmetry": 0.84, "isotope": "43Ca", "quadrupole_coupling_size_MHz": 3.07, "highest_NQR_line_MHz": 0.607}, "Ca2": {"Vzz_1e21_V_per_m2": -3.63, "asymmetry": 0.65, "isotope": "43Ca", "quadrupole_coupling_size_MHz": 3.58, "highest_NQR_line_MHz": 0.733}, "Mn": {"Vzz_1e21_V_per_m2": -9.75, "asymmetry": 0.12, "Vzz_axis": "towards a neighbouring N", "isotope": "55Mn", "quadrupole_coupling_size_MHz": 77.8, "highest_NQR_line_MHz": 23.3}, "N1": {"Vzz_1e21_V_per_m2": 2.48, "asymmetry": 0.3, "isotope": "14N", "quadrupole_coupling_size_MHz": 1.23, "highest_NQR_line_MHz": 1.01}, "N2": {"Vzz_1e21_V_per_m2": 1.04, "asymmetry": 0.38, "isotope": "14N", "quadrupole_coupling_size_MHz": 0.514, "highest_NQR_line_MHz": 0.433}}}, "structure": {"cell": {"a": 10.866, "b": 4.992, "c": 6.555, "beta": 118.79}, "sites": [["Ca", "4i", 0.0263, 0, 0.2628], ["Ca", "4i", 0.3229, 0, 0.8875], ["Mn", "4i", 0.3697, 0, 0.3725], ["N", "4i", 0.1918, 0, 0.1323], ["N", "4i", 0.4871, 0, 0.7049]], "relaxed_in": "r²SCAN", "starting_structure": "a calculated one from the Materials Project"}, "ground_state": {"method": "r²SCAN", "program": "dft", "energy_above_hull_meV_per_atom": 25, "magnetic_order": "antiferromagnetic"}, "notes_on_the_results": {"notes": ["By Löwdin's projections, Mn's d orbitals hold 5.59 electrons, and dxy + dx²−y² − (dxz + dyz)/2 − dz² is +0.29, with z along the axis of Vzz. These counts move charge from anions to cations, so they compare only between sites with like neighbours, and to about 0.03 electron. A positive imbalance makes Vzz more positive, but uneven p orbitals, which aren't counted, often outweigh it.", "Where the asymmetry is near 1, Vzz's sign and axis say little.", "The remaining notes are on the crystal's structure and ground state.", "Without a U, the gap in r²SCAN of a compound with moments on an open d shell can be several times too narrow."]}, "run_times": {"this_property": ["r²SCAN single point with electric field gradients (20 atoms, 128 k-points, spin-polarised): 21 s on 16 vCPUs (AMD EPYC).", "r²SCAN single point (20 atoms, 128 k-points, spin-polarised): 24 s on 16 vCPUs (AMD EPYC).", "Together these used 12 vCPU-minutes."]}}